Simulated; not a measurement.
{"formula": "Y4Ge3", "space_group": "I-43d", "property": "relaxed structure and formation energy", "method": {"name": "r²SCAN", "program": "dft", "known_error": "On alloys and other crystals with few anions or none in our tests, it missed measured formation enthalpies by 0.05 eV per atom and volumes by 1.5% on average. Its competing phases and elements may have used one too. Put on one zero, their energies agreed within 0.13 meV per atom in nine of ten, but about one magnetic run in fifty ended in another state."}, "notes": ["A learned potential took the relaxation's first steps, and DFT finished it. No distortion of lower symmetry was looked for, except any that an order of spins or orbitals brings, so the crystal may be unstable against one.", "The hull is built from a list of measured and predicted phases of these elements, in the same method. Most of those were relaxed by a learned potential and then loosely by DFT, which in a few left the potential's cell as it was.", "In our tests the cohesive energies of 22 transition metals missed by 0.4 eV per atom on average, and a compound carries its elements' errors in proportion.", "The states at the Fermi level are averaged over about 0.1 eV.", "The formation energy is relative to hcp Y (ferromagnetic in r²SCAN, unlike the real metal; the moments lower it by about 40 meV per atom) and diamond Ge.", "Our list of phases has no other structure of this formula, so none was compared."], "structure": {"cell": {"a": 8.847}, "sites": [["Y", "16c", 0.0648, 0.0648, 0.0648], ["Ge", "12a", 0.375, 0, 0.25]], "relaxed_in": "r²SCAN", "before_relaxation": {"source": "a calculated one from the Alexandria database", "space_group": "I-43d", "cell": {"a": 8.865}, "sites": [["Y", "16c", 0.0654, 0.0654, 0.0654], ["Ge", "12a", 0.375, 0, 0.25]]}}, "values": {"formation_energy_eV_per_atom": -1.013, "energy_above_hull_meV_per_atom": 0, "cohesive_energy_eV_per_atom": 5.03, "band_gap_eV": 0.0, "states_at_fermi_level_per_eV_per_atom": 0.05, "unenhanced_sommerfeld_coefficient_mJ_per_K2_per_mol_of_atoms": 0.13, "density_g_per_cm3": 5.5, "volume_Å3_per_atom": 24.73, "magnetic_order": "none", "dimensions_of_bonding": 3, "is_polar": false, "nearest_neighbours_Å": {"Y–Ge": 2.89}, "neighbours": {"Y": "6 Ge (3 at 2.89 and 3 at 3.25 Å) and 3 Y at 3.47 Å", "Ge": "8 Y (4 at 2.89 and 4 at 3.25 Å)"}, "lowest_mixture_of_other_formulas": [{"formula": "Y5Ge4", "space_group": "Pnma", "share_of_atoms": 0.771, "formation_energy_eV_per_atom": -0.995, "structure_is_from": "the Materials Project"}, {"formula": "Y5Ge3", "space_group": "P6_3/mcm", "share_of_atoms": 0.229, "formation_energy_eV_per_atom": -0.927, "structure_is_from": "the Materials Project"}], "energy_above_that_mixture_meV_per_atom": -33}, "notes_on_the_results": {"notes": ["The relaxed crystal is itself among the listed phases, one built by analogy with a form of Ce₄Ge₃.", "No lower state came from starting with parallel spins.", "It has no gap, as the valence and conduction bands overlap, by at least 0.31 eV."]}, "run_times": {"relaxation_and_ground_state": ["The learned potential PET-MAD, first guess at the structure, which DFT may not use (14 atoms): 12 s on 4 vCPUs (AMD EPYC).", "r²SCAN single point, 5 runs (14 atoms): from 6 s (5×5×5 k-mesh, light settings) to 23 s (7×7×7 k-mesh) on 4 vCPUs (AMD EPYC), summing to 75 s.", "r²SCAN relaxation (14 atoms, 5×5×5 k-mesh, 4 steps): 11 s on 16 vCPUs (AMD EPYC).", "r²SCAN single point with band energies, 4 runs (14 atoms, 5×5×5 k-mesh): from 11 s (bands at 47 k-points) to 20 s (bands at 96 k-points) on 16 vCPUs (AMD EPYC), summing to 64 s.", "r²SCAN single point with band energies, 2 runs (14 atoms, 5×5×5 k-mesh): 12 s (bands at 11 k-points) and 13 s (bands at 8 k-points) on 4 vCPUs (AMD EPYC).", "Together these used 27 vCPU-minutes."]}}